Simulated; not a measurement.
{"formula": "GaRuO4", "space_group": "P2_1/c", "property": "infrared spectrum", "method": {"name": "r²SCAN, from the harmonic vibrations at Γ and the Born charges, with those charges from Berry phases, and with the electronic permittivity in PBEsol+U (U = 3.5 eV on Ru)", "program": "dft", "known_error": "In our tests of r²SCAN on 200 measured infrared and Raman lines of 41 crystals, half of the frequencies were within 1.6% and nine in ten within 7%, soft ones worst, but no intensity was compared with a measurement; none of those tests was on a magnet."}, "notes": ["By symmetry, the optical modes are 6Ag + 6Bg, seen in Raman spectra alone; and 11Au + 10Bu, seen in infrared spectra alone.", "Only a few kinds of bond are examined in naming a mode's motion, so it may also stretch others.", "The lines are at their harmonic, transverse frequencies. Stability away from Γ wasn't calculated. Intensities are areas, averaged over directions and for a mole of the formula as it's written. A relative one has the largest as 100, and is null where symmetry forbids the line. Brackets give the direction of the field that is absorbed. Only the main shares of the kinetic energy are given.", "The remaining notes are on the crystal's structure and ground state.", "r²SCAN can choose the wrong magnetic order, or give one to a crystal that really has none."], "caution": "Some of these results are doubtful; see the notes after them.", "structure": {"cell": {"a": 5.458, "b": 4.538, "c": 5.451, "beta": 113.33}, "sites": [["Ga", "2a", 0, 0, 0], ["Ru", "2d", 0.5, 0, 0.5], ["O", "4e", 0.1586, 0.193, 0.3537], ["O", "4e", 0.3502, 0.7015, 0.6594]], "relaxed_in": "r²SCAN", "starting_structure": "a calculated one from the Alexandria database"}, "values": {"infrared_active_lines": 21, "strongest_line_cm-1": 572, "its_intensity_km_per_mol": 2075, "total_intensity_km_per_mol": 10339, "highest_polar_longitudinal_frequency_cm-1": 729, "lines": [{"frequency_cm-1": 134, "symmetry": "Au (∥ b)", "relative_intensity": 0, "raman_active": false, "kinetic_energy": "Ga 63%, Ru 33%"}, {"frequency_cm-1": 135, "symmetry": "Ag", "relative_intensity": null, "raman_active": true, "kinetic_energy": "O 100%"}, {"frequency_cm-1": 142, "symmetry": "Bu (⊥ b)", "relative_intensity": 2, "raman_active": false, "kinetic_energy": "Ga 72%, Ru 26%"}, {"frequency_cm-1": 160, "symmetry": "Bu (⊥ b)", "relative_intensity": 7, "raman_active": false, "kinetic_energy": "Ga 61%, Ru 31%"}, {"frequency_cm-1": 168, "symmetry": "Au (∥ b)", "relative_intensity": 0, "raman_active": false, "kinetic_energy": "Ga 51%, Ru 46%"}, {"frequency_cm-1": 182, "symmetry": "Au (∥ b)", "relative_intensity": 0, "raman_active": false, "kinetic_energy": "Ga 73%, Ru 21%"}, {"frequency_cm-1": 263, "symmetry": "Au (∥ b)", "relative_intensity": 9, "raman_active": false, "kinetic_energy": "O 37%, Ga 34%, Ru 29%"}, {"frequency_cm-1": 283, "symmetry": "Bu (⊥ b)", "relative_intensity": 21, "raman_active": false, "kinetic_energy": "Ru 49%, Ga 30%, O 21%"}, {"frequency_cm-1": 292, "symmetry": "Bu (⊥ b)", "relative_intensity": 28, "raman_active": false, "kinetic_energy": "O 68%, Ga 24%"}, {"frequency_cm-1": 292, "symmetry": "Ag", "relative_intensity": null, "raman_active": true, "kinetic_energy": "O 100%"}, {"frequency_cm-1": 296, "symmetry": "Bg", "relative_intensity": null, "raman_active": true, "kinetic_energy": "O 100%"}, {"frequency_cm-1": 301, "symmetry": "Au (∥ b)", "relative_intensity": 39, "raman_active": false, "kinetic_energy": "O 70%, Ru 18%"}, {"frequency_cm-1": 334, "symmetry": "Bu (⊥ b)", "relative_intensity": 21, "raman_active": false, "kinetic_energy": "O 36%, Ga 33%, Ru 32%"}, {"frequency_cm-1": 340, "symmetry": "Au (∥ b)", "relative_intensity": 11, "raman_active": false, "kinetic_energy": "O 74%, Ru 22%"}, {"frequency_cm-1": 355, "symmetry": "Bu (⊥ b)", "relative_intensity": 38, "raman_active": false, "kinetic_energy": "O 79%"}, {"frequency_cm-1": 369, "symmetry": "Au (∥ b)", "relative_intensity": 1, "raman_active": false, "kinetic_energy": "Ru 64%, Ga 26%"}, {"frequency_cm-1": 407, "symmetry": "Bg", "relative_intensity": null, "raman_active": true, "kinetic_energy": "O 100%"}, {"frequency_cm-1": 408, "symmetry": "Ag", "relative_intensity": null, "raman_active": true, "kinetic_energy": "O 100%", "motion": "stretches Ga–O"}, {"frequency_cm-1": 417, "symmetry": "Bg", "relative_intensity": null, "raman_active": true, "kinetic_energy": "O 100%", "motion": "stretches Ga–O"}, {"frequency_cm-1": 430, "symmetry": "Bu (⊥ b)", "relative_intensity": 74, "raman_active": false, "kinetic_energy": "O 66%, Ru 26%", "motion": "stretches Ga–O and Ru–O"}, {"frequency_cm-1": 494, "symmetry": "Ag", "relative_intensity": null, "raman_active": true, "kinetic_energy": "O 100%", "motion": "stretches Ga–O"}, {"frequency_cm-1": 505, "symmetry": "Au (∥ b)", "relative_intensity": 8, "raman_active": false, "kinetic_energy": "O 96%", "motion": "stretches Ga–O"}, {"frequency_cm-1": 524, "symmetry": "Bu (⊥ b)", "relative_intensity": 18, "raman_active": false, "kinetic_energy": "O 83%, Ru 16%", "motion": "stretches Ga–O and Ru–O"}, {"frequency_cm-1": 538, "symmetry": "Au (∥ b)", "relative_intensity": 24, "raman_active": false, "kinetic_energy": "O 91%", "motion": "stretches Ga–O and Ru–O"}, {"frequency_cm-1": 543, "symmetry": "Bg", "relative_intensity": null, "raman_active": true, "kinetic_energy": "O 100%", "motion": "stretches Ru–O and Ga–O"}, {"frequency_cm-1": 572, "symmetry": "Bu (⊥ b)", "relative_intensity": 100, "raman_active": false, "kinetic_energy": "O 89%", "motion": "stretches Ru–O"}, {"frequency_cm-1": 601, "symmetry": "Au (∥ b)", "relative_intensity": 66, "raman_active": false, "kinetic_energy": "O 85%", "motion": "stretches Ru–O"}, {"frequency_cm-1": 635, "symmetry": "Bg", "relative_intensity": null, "raman_active": true, "kinetic_energy": "O 100%", "motion": "stretches Ga–O and Ru–O"}, {"frequency_cm-1": 651, "symmetry": "Au (∥ b)", "relative_intensity": 4, "raman_active": false, "kinetic_energy": "O 95%", "motion": "stretches Ru–O and Ga–O"}, {"frequency_cm-1": 652, "symmetry": "Bu (⊥ b)", "relative_intensity": 28, "raman_active": false, "kinetic_energy": "O 95%", "motion": "stretches Ru–O and Ga–O"}, {"frequency_cm-1": 678, "symmetry": "Ag", "relative_intensity": null, "raman_active": true, "kinetic_energy": "O 100%", "motion": "stretches Ru–O"}, {"frequency_cm-1": 694, "symmetry": "Ag", "relative_intensity": null, "raman_active": true, "kinetic_energy": "O 100%", "motion": "stretches Ru–O"}, {"frequency_cm-1": 780, "symmetry": "Bg", "relative_intensity": null, "raman_active": true, "kinetic_energy": "O 100%", "motion": "stretches Ru–O"}]}, "ground_state": {"method": "r²SCAN", "program": "dft", "energy_above_hull_meV_per_atom": 5, "magnetic_order": "antiferromagnetic"}, "notes_on_the_results": {"notes": ["HSE06 gave no electronic permittivity. The response to a field didn't converge with the k-points of our usual mesh, and no finer one was run. So PBEsol stood in for HSE06, with a U of 3.5 eV on Ru. In our tests PBEsol+U's value was 8 to 34% above HSE06's in seven magnets, and 81% in one with a narrow gap, so it doesn't compare well with another crystal's in HSE06.", "The Born charges, as means over directions and each element's atoms, are 3.95 for Ga, 7.31 for Ru and −2.81 for O. A line's dipole needn't follow from the mean Born charges, since their principal values run from 1.82 to 5.78 for Ga, from 5.76 to 8.70 for Ru and from −5.79 to −1.08 for O.", "The remaining notes are on the crystal's structure and ground state.", "Without a U, the gap in r²SCAN of a compound with moments on an open d shell can be several times too narrow.", "The ground state leaves out spin–orbit coupling, which is strong on Ru, and can change or remove the moments, and with them the order and any gap."]}, "run_times": {"this_property": ["r²SCAN finite-difference Γ-point phonons with their ground state (24 atoms, 168 k-points, spin-polarised): 29 min on 16 vCPUs (AMD EPYC).", "r²SCAN single point with Berry-phase polarisation, 19 runs (24 atoms, 224 k-points, spin-polarised): 2.0 to 4.4 min each on 16 vCPUs (AMD EPYC), summing to 71 min.", "HSE06 single point (24 atoms, 36 k-points, spin-polarised): 7.0 min on 16 vCPUs (AMD EPYC).", "HSE06 DFPT permittivity and Born charges with their ground state (24 atoms, 36 k-points, spin-polarised): 49 min on 32 vCPUs (AMD EPYC).", "PBEsol+U single point (24 atoms, 50 k-points, spin-polarised): 27 s on 4 vCPUs (AMD EPYC).", "PBEsol+U single point (24 atoms, 168 k-points, spin-polarised): 28 s on 16 vCPUs (AMD EPYC).", "PBEsol+U single point with band energies, 2 runs (24 atoms, 168 k-points, spin-polarised): 40 s (bands at 55 k-points) and 48 s (bands at 153 k-points) on 16 vCPUs (AMD EPYC).", "PBEsol+U DFPT permittivity and Born charges with their ground state (24 atoms, 168 k-points, spin-polarised): 23 min on 16 vCPUs (AMD EPYC).", "Together these used 61 vCPU-hours."]}}